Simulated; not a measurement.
{"material": "amorphous Al₀.₉Ta₀.₁O₁.₆ on InP", "family": "amorphous insulators on silicon, germanium and other cubic channels", "design": {"channel": "InP", "host": "Al", "guest": "Ta", "share": 0.1, "nitrogen": 0}, "what": "one periodic stack of amorphous Al₀.₉Ta₀.₁O₁.₆ and InP(001), with two interfaces", "formula": "Al58In48Ta6O114P40", "method": "A stack is periodic, with two abrupt interfaces on InP(001), and has no native oxide, interlayer, hydrogen or fixed charge. Both of the channel's faces end in In. The insulator has just enough extra anions to take the electrons of the faces' cut bonds. The insulator was melted and quenched between the faces by the learned potential PET-MAD, with every mass set to 25 u, under restraints that keep the channel whole, its back bonds free of anions, the anions apart and the film unpolarised. Then r²SCAN relaxed it for up to about eight steps at one k-point, with the channel's inner planes held, and lined up the two sides by the potentials at their atoms. The insulator's edges are medians over 6 cells of the glass alone, which PET-MAD quenched and r²SCAN relaxed. They are from PBE0 with 1/ε∞ of exact exchange, in one snapshot of PET-MAD's zero-point and 300 K vibrations. The channel's edges are HSE06's at r²SCAN's lattice, with the valence edge raised as spin–orbit coupling raises r²SCAN's. The code is our DFT code, but for the channel's lattice and spin–orbit shift and the glass's ε∞, which are VASP's.", "check_against_measurements": {"summary": "This method failed its check, against internal photoemission from one group on 12 channels and photoemission from seven groups on silicon. Between channels, a change in the insulator's conduction edge over the channel's valence edge was 0.68 eV off (root mean square), where 0.5 was allowed and predicting no change gives 0.70. A change of insulator was 0.69 eV off for electrons, against 0.64, and 0.87 for holes, against 0.92. Without silica, both were about twice as far off as predicting no change. Against internal photoemission, the conduction edges of insulators other than silica lay 0.5 eV too low on silicon, on average, and 0.5 eV too high on germanium. Barriers for holes were 0.7 eV too high on average, and Al₂O₃'s and HfO₂'s on silicon 0.9 to 2.3 eV too high. Nine of the alloy channels weren't compared, SiGe among them. The channel's gap, which the barrier for electrons subtracts, is unchecked, as are the density, the permittivity and the bonds.", "properties": {}}, "caveats": ["The potential feels no long-range field, and it sets where the ions near the interface end up, and so the interface's dipole. Melting eight pairs again in r²SCAN moved their mean barriers by up to 0.7 eV, and the standard errors leave that out.", "A stack has a gap if r²SCAN gives it over 0.3 eV at its one k-point. The others are averaged in, and the mean is unsound if they are the majority.", "By our own rule, a cell is partly crystallised if its cations' strongest Bragg peak is over half a perfect crystal's. Glassy ones have 0.15 to 0.4 of it, and some lie between.", "The hybrid's gaps of these glasses can miss those of real films by about 2 eV either way. Silica's is 9.9 eV against a measured 8.9 (Afanas'ev and Stesmans, 2000)."], "against_photoemission": "This very pair wasn't compared. In the check's Al₂O₃ on InP, the insulator's conduction edge over the channel's valence edge is within 0.1 eV of one group's measured value, and the barrier for holes is 1.08 eV above what follows from that group's gap of the insulator. This design may miss by another amount.", "this_stack": {"electron_barrier_ev": 2.713, "hole_barrier_ev": 3.112, "r2scan_gap_at_one_k_point_ev": 1.822}, "mean_of_all_stacks": {"electron_barrier_ev": 2.819, "hole_barrier_ev": 3.008, "percent_with_a_gap": 100.0}, "partly_crystallised": false, "strongest_bragg_peak_of_the_cations": 0.12, "mean_atom_of_the_channel_faces": {"bonds_to_insulator_anions": 2.438, "bonds_to_insulator_cations": 0.438, "bonds_along_the_face": 0.0, "share_with_under_four_bonds": 0.0}, "largest_force_left_ev_angstrom": 0.117, "quench_ps": 14.1, "structure_from_learned_potential": {"lattice_angstrom": [[11.81, 0.0, 0.0], [0.0, 11.81, 0.0], [0.0, 0.0, 32.885]], "sites_fractional": [["In", 0.0208, 0.9951, 0.4544], ["In", 0.2318, 0.2363, 0.4461], ["In", 0.987, 0.5022, 0.4435], ["In", 0.2316, 0.7072, 0.4396], ["In", 0.5255, 0.0098, 0.4462], ["In", 0.7531, 0.2338, 0.4426], ["In", 0.5689, 0.4954, 0.4749], ["In", 0.7133, 0.7499, 0.4401], ["P", 0.126, 0.3787, 0.4045], ["P", 0.3749, 0.121, 0.4055], ["P", 0.1307, 0.871, 0.4047], ["P", 0.388, 0.6012, 0.4061], ["P", 0.6179, 0.3753, 0.4092], ["P", 0.888, 0.1077, 0.4057], ["P", 0.616, 0.883, 0.3936], ["P", 0.862, 0.635, 0.4023], ["In", 0.9995, 0.2484, 0.3601], ["In", 0.2519, 0.9986, 0.359], ["In", 0.998, 0.7529, 0.3592], ["In", 0.2554, 0.5015, 0.3585], ["In", 0.4955, 0.2524, 0.361], ["In", 0.7561, 0.0021, 0.3569], ["In", 0.4869, 0.7399, 0.3585], ["In", 0.7431, 0.4957, 0.3608], ["P", 0.125, 0.125, 0.3142], ["P", 0.375, 0.375, 0.3142], ["P", 0.125, 0.625, 0.3142], ["P", 0.375, 0.875, 0.3142], ["P", 0.625, 0.125, 0.3142], ["P", 0.875, 0.375, 0.3142], ["P", 0.625, 0.625, 0.3142], ["P", 0.875, 0.875, 0.3142], ["In", 0.0, 0.0, 0.2693], ["In", 0.25, 0.25, 0.2693], ["In", 0.0, 0.5, 0.2693], ["In", 0.25, 0.75, 0.2693], ["In", 0.5, 0.0, 0.2693], ["In", 0.75, 0.25, 0.2693], ["In", 0.5, 0.5, 0.2693], ["In", 0.75, 0.75, 0.2693], ["P", 0.125, 0.375, 0.2245], ["P", 0.375, 0.125, 0.2245], ["P", 0.125, 0.875, 0.2245], ["P", 0.375, 0.625, 0.2245], ["P", 0.625, 0.375, 0.2245], ["P", 0.875, 0.125, 0.2245], ["P", 0.625, 0.875, 0.2245], ["P", 0.875, 0.625, 0.2245], ["In", 0.0, 0.25, 0.1796], ["In", 0.25, 0.0, 0.1796], ["In", 0.0, 0.75, 0.1796], ["In", 0.25, 0.5, 0.1796], ["In", 0.5, 0.25, 0.1796], ["In", 0.75, 0.0, 0.1796], ["In", 0.5, 0.75, 0.1796], ["In", 0.75, 0.5, 0.1796], ["P", 0.125, 0.125, 0.1347], ["P", 0.375, 0.375, 0.1347], ["P", 0.125, 0.625, 0.1347], ["P", 0.375, 0.875, 0.1347], ["P", 0.625, 0.125, 0.1347], ["P", 0.875, 0.375, 0.1347], ["P", 0.625, 0.625, 0.1347], ["P", 0.875, 0.875, 0.1347], ["In", 0.9897, 0.0141, 0.091], ["In", 0.2516, 0.2504, 0.0896], ["In", 0.001, 0.4995, 0.0888], ["In", 0.2463, 0.7538, 0.0873], ["In", 0.4996, 0.007, 0.0887], ["In", 0.7436, 0.2577, 0.0884], ["In", 0.5027, 0.4996, 0.09], ["In", 0.7502, 0.7513, 0.0906], ["P", 0.138, 0.3833, 0.0428], ["P", 0.3903, 0.1508, 0.0429], ["P", 0.1115, 0.8933, 0.0473], ["P", 0.3946, 0.6391, 0.0491], ["P", 0.6251, 0.3858, 0.0398], ["P", 0.891, 0.1596, 0.0438], ["P", 0.6495, 0.8954, 0.0466], ["P", 0.8708, 0.6274, 0.0437], ["In", 0.9984, 0.3003, 0.9922], ["In", 0.2615, 0.0109, 0.0108], ["In", 0.0161, 0.7373, 0.0043], ["In", 0.2642, 0.5209, 0.0031], ["In", 0.486, 0.3081, 0.9863], ["In", 0.7775, 0.0285, 0.002], ["In", 0.5152, 0.7853, 0.0044], ["In", 0.7319, 0.5322, 0.995], ["O", 0.9642, 0.8689, 0.4959], ["O", 0.903, 0.9843, 0.9573], ["O", 0.3441, 0.9121, 0.6043], ["O", 0.3578, 0.6217, 0.5758], ["Al", 0.2993, 0.9466, 0.8294], ["O", 0.0811, 0.1658, 0.7755], ["O", 0.2609, 0.2623, 0.8065], ["O", 0.0163, 0.224, 0.852], ["Al", 0.3628, 0.3007, 0.6285], ["Al", 0.6779, 0.6846, 0.6135], ["Al", 0.651, 0.188, 0.5228], ["O", 0.5727, 0.0611, 0.8904], ["Al", 0.5448, 0.9853, 0.8438], ["O", 0.2973, 0.1535, 0.7339], ["Al", 0.0373, 0.0548, 0.9445], ["O", 0.2244, 0.3743, 0.728], ["O", 0.5372, 0.8448, 0.8598], ["Al", 0.2147, 0.79, 0.7589], ["O", 0.9555, 0.4711, 0.5136], ["Al", 0.2207, 0.1223, 0.6862], ["Al", 0.0057, 0.7241, 0.5043], ["O", 0.9797, 0.6589, 0.6399], ["Al", 0.0014, 0.5729, 0.6838], ["Al", 0.9235, 0.7472, 0.7608], ["O", 0.9327, 0.0952, 0.709], ["Al", 0.3647, 0.8402, 0.5094], ["Al", 0.8657, 0.9519, 0.9022], ["O", 0.7597, 0.781, 0.6508], ["O", 0.7272, 0.8926, 0.9111], ["Ta", 0.8332, 0.0449, 0.5858], ["O", 0.8427, 0.2326, 0.6657], ["Al", 0.3748, 0.1964, 0.8362], ["Al", 0.5125, 0.5173, 0.7708], ["O", 0.5876, 0.6377, 0.9771], ["Ta", 0.0639, 0.8094, 0.9036], ["Al", 0.8608, 0.6919, 0.8546], ["Al", 0.7954, 0.0954, 0.6862], ["Al", 0.2375, 0.6752, 0.672], ["O", 0.2062, 0.4776, 0.5326], ["Al", 0.1938, 0.3923, 0.5865], ["O", 0.7124, 0.4069, 0.6938], ["O", 0.5282, 0.651, 0.8958], ["Al", 0.5259, 0.1927, 0.9104], ["O", 0.8759, 0.4247, 0.8117], ["Al", 0.2633, 0.5304, 0.812], ["Al", 0.8281, 0.3998, 0.5017], ["O", 0.1126, 0.2329, 0.6787], ["O", 0.3661, 0.6993, 0.9386], ["Al", 0.637, 0.7794, 0.8935], ["O", 0.0679, 0.7829, 0.7712], ["O", 0.8326, 0.3368, 0.8978], ["O", 0.1869, 0.042, 0.8207], ["O", 0.4185, 0.4634, 0.5077], ["O", 0.2783, 0.9541, 0.5074], ["O", 0.9778, 0.4256, 0.6883], ["O", 0.5318, 0.8458, 0.9349], ["O", 0.3149, 0.8555, 0.8697], ["Al", 0.7656, 0.1108, 0.8301], ["O", 0.8143, 0.8399, 0.7619], ["Al", 0.141, 0.1842, 0.8297], ["Al", 0.4229, 0.7895, 0.896], ["Al", 0.1467, 0.3914, 0.6834], ["O", 0.1898, 0.089, 0.5681], ["Al", 0.4763, 0.5942, 0.9445], ["Al", 0.7605, 0.6111, 0.5447], ["O", 0.4676, 0.2516, 0.7932], ["O", 0.9317, 0.4454, 0.9699], ["O", 0.323, 0.1578, 0.6419], ["Al", 0.6125, 0.9726, 0.9315], ["O", 0.0432, 0.4216, 0.8894], ["O", 0.6655, 0.7249, 0.5559], ["Al", 0.8478, 0.3511, 0.6983], ["O", 0.3705, 0.4632, 0.7829], ["O", 0.7798, 0.5874, 0.5958], ["Al", 0.7698, 0.3548, 0.7889], ["Al", 0.2702, 0.0376, 0.6107], ["O", 0.8606, 0.6935, 0.5155], ["O", 0.8485, 0.0773, 0.7868], ["O", 0.4154, 0.0456, 0.8295], ["O", 0.4576, 0.801, 0.5492], ["Al", 0.0879, 0.6557, 0.6029], ["O", 0.6377, 0.0672, 0.969], ["O", 0.1867, 0.6875, 0.0047], ["O", 0.0939, 0.5076, 0.5964], ["O", 0.8323, 0.0908, 0.8779], ["O", 0.7143, 0.6849, 0.8617], ["O", 0.9205, 0.6704, 0.7132], ["O", 0.6345, 0.1195, 0.4745], ["O", 0.6283, 0.4144, 0.7829], ["Al", 0.6926, 0.3874, 0.9065], ["Al", 0.5829, 0.7861, 0.515], ["O", 0.1765, 0.0084, 0.6498], ["Al", 0.0663, 0.5172, 0.5429], ["Al", 0.8282, 0.8409, 0.5211], ["O", 0.5772, 0.8224, 0.6991], ["O", 0.9106, 0.568, 0.8778], ["Al", 0.1967, 0.0578, 0.766], ["O", 0.486, 0.8711, 0.4808], ["Al", 0.986, 0.1702, 0.6655], ["Ta", 0.1938, 0.4422, 0.9065], ["O", 0.7037, 0.1029, 0.5633], ["O", 0.0783, 0.6464, 0.4674], ["O", 0.9057, 0.8247, 0.8738], ["Al", 0.5724, 0.3219, 0.825], ["Ta", 0.5653, 0.4472, 0.6817], ["O", 0.5277, 0.6122, 0.8095], ["Al", 0.0886, 0.675, 0.8106], ["O", 0.7712, 0.2661, 0.508], ["O", 0.711, 0.0083, 0.7175], ["Ta", 0.3463, 0.3069, 0.7546], ["O", 0.4141, 0.4659, 0.9621], ["O", 0.1062, 0.5219, 0.8149], ["O", 0.1269, 0.1175, 0.4793], ["O", 0.2601, 0.1806, 0.8751], ["O", 0.5207, 0.5749, 0.7206], ["Al", 0.6859, 0.8955, 0.6768], ["O", 0.1453, 0.0127, 0.72], ["O", 0.3035, 0.7029, 0.4991], ["O", 0.5935, 0.6691, 0.478], ["O", 0.9856, 0.1943, 0.9391], ["O", 0.064, 0.6736, 0.55], ["Al", 0.8957, 0.4695, 0.9191], ["O", 0.708, 0.8619, 0.4926], ["O", 0.6033, 0.5856, 0.6525], ["O", 0.1112, 0.7197, 0.861], ["O", 0.357, 0.869, 0.9949], ["O", 0.2822, 0.9104, 0.7766], ["O", 0.7188, 0.4961, 0.5135], ["O", 0.15, 0.5582, 0.6857], ["Al", 0.3233, 0.5712, 0.5273], ["Al", 0.2658, 0.1823, 0.928], ["Al", 0.5251, 0.6949, 0.6816], ["O", 0.4683, 0.3615, 0.7204], ["O", 0.8493, 0.2856, 0.7478], ["O", 0.7588, 0.0126, 0.6434], ["O", 0.9286, 0.6679, 0.8073], ["Al", 0.9819, 0.4752, 0.8408], ["O", 0.1778, 0.8466, 0.9407], ["Al", 0.7538, 0.9679, 0.7678], ["O", 0.7447, 0.5064, 0.9328], ["Al", 0.2352, 0.0895, 0.516], ["O", 0.937, 0.0995, 0.5462], ["O", 0.9821, 0.73, 0.9426], ["Al", 0.9438, 0.161, 0.7582], ["O", 0.2181, 0.3184, 0.9408], ["O", 0.3339, 0.3296, 0.5768], ["O", 0.5432, 0.763, 0.6223], ["O", 0.486, 0.2592, 0.8655], ["O", 0.288, 0.4896, 0.8635], ["O", 0.7083, 0.2459, 0.8223], ["O", 0.9739, 0.1081, 0.6181], ["Al", 0.8997, 0.7607, 0.6665], ["O", 0.5359, 0.2683, 0.5334], ["O", 0.2027, 0.7889, 0.7047], ["Ta", 0.3927, 0.7588, 0.6033], ["O", 0.6209, 0.438, 0.8628], ["O", 0.8564, 0.386, 0.4494], ["O", 0.3122, 0.2186, 0.5034], ["Al", 0.5995, 0.5851, 0.8527], ["O", 0.4101, 0.1835, 0.9439], ["O", 0.1809, 0.0851, 0.9581], ["O", 0.6088, 0.2951, 0.9349], ["O", 0.0873, 0.2971, 0.5732], ["Al", 0.4026, 0.3193, 0.5294], ["Al", 0.1193, 0.9075, 0.6842], ["Al", 0.921, 0.2176, 0.8907], ["O", 0.8378, 0.8965, 0.57], ["O", 0.9815, 0.8763, 0.6739], ["Al", 0.2688, 0.7689, 0.9709], ["O", 0.185, 0.551, 0.9442], ["O", 0.4938, 0.3613, 0.6416], ["O", 0.2401, 0.6696, 0.7906], ["O", 0.2038, 0.7274, 0.6231], ["O", 0.3827, 0.6857, 0.6634], ["Al", 0.0524, 0.1582, 0.5734], ["O", 0.6668, 0.0037, 0.8128], ["O", 0.2401, 0.3838, 0.6406], ["O", 0.0294, 0.9737, 0.8992]]}, "structure_after_r2scan": {"lattice_angstrom": [[11.81, 0.0, 0.0], [0.0, 11.81, 0.0], [0.0, 0.0, 32.885]], "sites_fractional": [["In", 0.0181, 0.9812, 0.4553], ["In", 0.2285, 0.2228, 0.4477], ["In", 0.9842, 0.4886, 0.4433], ["In", 0.2287, 0.6943, 0.4405], ["In", 0.5214, 0.9953, 0.4478], ["In", 0.7508, 0.2206, 0.4424], ["In", 0.5696, 0.4783, 0.476], ["In", 0.7073, 0.7381, 0.4405], ["P", 0.1278, 0.3699, 0.4053], ["P", 0.3739, 0.113, 0.4065], ["P", 0.1313, 0.8617, 0.4054], ["P", 0.388, 0.5945, 0.4063], ["P", 0.6169, 0.3655, 0.4096], ["P", 0.8886, 0.098, 0.4059], ["P", 0.6139, 0.8748, 0.3942], ["P", 0.8614, 0.6281, 0.4035], ["In", 0.9971, 0.2444, 0.3607], ["In", 0.2487, 0.9944, 0.3594], ["In", 0.9952, 0.7491, 0.3595], ["In", 0.2532, 0.4986, 0.3587], ["In", 0.4914, 0.2474, 0.3614], ["In", 0.752, 0.9974, 0.3573], ["In", 0.4825, 0.7355, 0.3584], ["In", 0.7404, 0.4918, 0.3612], ["P", 0.125, 0.125, 0.3142], ["P", 0.375, 0.375, 0.3142], ["P", 0.125, 0.625, 0.3142], ["P", 0.375, 0.875, 0.3142], ["P", 0.625, 0.125, 0.3142], ["P", 0.875, 0.375, 0.3142], ["P", 0.625, 0.625, 0.3142], ["P", 0.875, 0.875, 0.3142], ["In", 0.0, 0.0, 0.2693], ["In", 0.25, 0.25, 0.2693], ["In", 0.0, 0.5, 0.2693], ["In", 0.25, 0.75, 0.2693], ["In", 0.5, 0.0, 0.2693], ["In", 0.75, 0.25, 0.2693], ["In", 0.5, 0.5, 0.2693], ["In", 0.75, 0.75, 0.2693], ["P", 0.125, 0.375, 0.2245], ["P", 0.375, 0.125, 0.2245], ["P", 0.125, 0.875, 0.2245], ["P", 0.375, 0.625, 0.2245], ["P", 0.625, 0.375, 0.2245], ["P", 0.875, 0.125, 0.2245], ["P", 0.625, 0.875, 0.2245], ["P", 0.875, 0.625, 0.2245], ["In", 0.0, 0.25, 0.1796], ["In", 0.25, 0.0, 0.1796], ["In", 0.0, 0.75, 0.1796], ["In", 0.25, 0.5, 0.1796], ["In", 0.5, 0.25, 0.1796], ["In", 0.75, 0.0, 0.1796], ["In", 0.5, 0.75, 0.1796], ["In", 0.75, 0.5, 0.1796], ["P", 0.125, 0.125, 0.1347], ["P", 0.375, 0.375, 0.1347], ["P", 0.125, 0.625, 0.1347], ["P", 0.375, 0.875, 0.1347], ["P", 0.625, 0.125, 0.1347], ["P", 0.875, 0.375, 0.1347], ["P", 0.625, 0.625, 0.1347], ["P", 0.875, 0.875, 0.1347], ["In", 0.9907, 0.0119, 0.0909], ["In", 0.2517, 0.2492, 0.0899], ["In", 0.0011, 0.4978, 0.0884], ["In", 0.2466, 0.7514, 0.0881], ["In", 0.5011, 0.0044, 0.0888], ["In", 0.7445, 0.2557, 0.0886], ["In", 0.5046, 0.4971, 0.0897], ["In", 0.7512, 0.7489, 0.0907], ["P", 0.1341, 0.3768, 0.0424], ["P", 0.3877, 0.1452, 0.0429], ["P", 0.11, 0.8864, 0.0476], ["P", 0.3907, 0.6337, 0.049], ["P", 0.6227, 0.3774, 0.0399], ["P", 0.8878, 0.1525, 0.0432], ["P", 0.645, 0.8877, 0.0462], ["P", 0.8675, 0.6222, 0.0435], ["In", 0.9962, 0.287, 0.9921], ["In", 0.26, 0.0023, 0.0113], ["In", 0.0132, 0.7316, 0.0042], ["In", 0.2601, 0.5132, 0.0032], ["In", 0.4797, 0.2943, 0.9879], ["In", 0.7714, 0.0195, 0.0025], ["In", 0.5111, 0.7735, 0.0042], ["In", 0.732, 0.5194, 0.9951], ["O", 0.9625, 0.8518, 0.4966], ["O", 0.8963, 0.9679, 0.9582], ["O", 0.3402, 0.8895, 0.6061], ["O", 0.356, 0.5994, 0.5765], ["Al", 0.2914, 0.9262, 0.8304], ["O", 0.0726, 0.1416, 0.7762], ["O", 0.2519, 0.2422, 0.8071], ["O", 0.0064, 0.208, 0.8516], ["Al", 0.3576, 0.2765, 0.6294], ["Al", 0.6721, 0.6612, 0.6146], ["Al", 0.6525, 0.1705, 0.5232], ["O", 0.5656, 0.0431, 0.8907], ["Al", 0.5361, 0.9668, 0.8447], ["O", 0.2901, 0.1311, 0.735], ["Al", 0.0303, 0.038, 0.9453], ["O", 0.2159, 0.3522, 0.7292], ["O", 0.5305, 0.8263, 0.8605], ["Al", 0.2067, 0.7682, 0.7596], ["O", 0.9569, 0.4527, 0.5136], ["Al", 0.2148, 0.0978, 0.6872], ["Al", 0.0039, 0.7072, 0.5055], ["O", 0.976, 0.6353, 0.6408], ["Al", 0.9961, 0.549, 0.6848], ["Al", 0.9151, 0.7257, 0.761], ["O", 0.9252, 0.0706, 0.7103], ["Al", 0.3622, 0.8215, 0.5104], ["Al", 0.8605, 0.9338, 0.903], ["O", 0.7533, 0.7569, 0.6523], ["O", 0.7218, 0.8749, 0.9116], ["Ta", 0.8291, 0.0228, 0.587], ["O", 0.8365, 0.2082, 0.6668], ["Al", 0.3658, 0.1782, 0.8376], ["Al", 0.5058, 0.4959, 0.7718], ["O", 0.5848, 0.6244, 0.9776], ["Ta", 0.0591, 0.7928, 0.9032], ["Al", 0.8545, 0.6732, 0.8552], ["Al", 0.788, 0.0719, 0.6871], ["Al", 0.2321, 0.6523, 0.673], ["O", 0.2061, 0.4561, 0.5326], ["Al", 0.1903, 0.3685, 0.5869], ["O", 0.7066, 0.3835, 0.6953], ["O", 0.5209, 0.6334, 0.8963], ["Al", 0.5193, 0.1741, 0.9122], ["O", 0.8662, 0.4056, 0.812], ["Al", 0.2541, 0.508, 0.8123], ["Al", 0.8285, 0.3831, 0.5022], ["O", 0.1065, 0.2089, 0.6798], ["O", 0.3619, 0.6849, 0.9402], ["Al", 0.6312, 0.7618, 0.8943], ["O", 0.0598, 0.761, 0.7712], ["O", 0.8236, 0.3185, 0.8986], ["O", 0.1798, 0.0226, 0.8223], ["O", 0.4191, 0.4437, 0.5088], ["O", 0.275, 0.9351, 0.5074], ["O", 0.9718, 0.4017, 0.689], ["O", 0.5268, 0.8298, 0.9354], ["O", 0.3076, 0.8339, 0.8703], ["Al", 0.757, 0.0901, 0.831], ["O", 0.8065, 0.819, 0.7618], ["Al", 0.1318, 0.1647, 0.8303], ["Al", 0.4176, 0.7706, 0.8966], ["Al", 0.1407, 0.3669, 0.6841], ["O", 0.1856, 0.0643, 0.5689], ["Al", 0.4724, 0.5794, 0.946], ["Al", 0.7594, 0.5923, 0.5463], ["O", 0.4589, 0.2319, 0.7947], ["O", 0.9208, 0.4299, 0.9707], ["O", 0.3179, 0.1336, 0.6431], ["Al", 0.6081, 0.9562, 0.9319], ["O", 0.034, 0.4015, 0.891], ["O", 0.6575, 0.6995, 0.5575], ["Al", 0.8415, 0.3271, 0.6991], ["O", 0.3634, 0.4427, 0.7835], ["O", 0.7771, 0.5668, 0.5974], ["Al", 0.7614, 0.3333, 0.7894], ["Al", 0.2648, 0.0139, 0.6118], ["O", 0.8594, 0.6767, 0.5179], ["O", 0.8401, 0.0547, 0.7879], ["O", 0.4061, 0.0265, 0.8308], ["O", 0.4536, 0.7812, 0.5506], ["Al", 0.0839, 0.6327, 0.6038], ["O", 0.6322, 0.0554, 0.968], ["O", 0.1812, 0.6771, 0.0034], ["O", 0.092, 0.4854, 0.5961], ["O", 0.8253, 0.0725, 0.8785], ["O", 0.7077, 0.6671, 0.8624], ["O", 0.9141, 0.6468, 0.7138], ["O", 0.6347, 0.1039, 0.4747], ["O", 0.6199, 0.3919, 0.7834], ["Al", 0.6841, 0.3704, 0.9075], ["Al", 0.5798, 0.7664, 0.5165], ["O", 0.1698, 0.9847, 0.6504], ["Al", 0.0677, 0.4994, 0.5425], ["Al", 0.8278, 0.8245, 0.5218], ["O", 0.5725, 0.7971, 0.7009], ["O", 0.9033, 0.5484, 0.8778], ["Al", 0.1883, 0.0352, 0.7672], ["O", 0.4842, 0.8546, 0.4825], ["Al", 0.9802, 0.1454, 0.667], ["Ta", 0.1859, 0.4226, 0.9073], ["O", 0.7021, 0.0834, 0.5639], ["O", 0.0765, 0.6319, 0.4681], ["O", 0.8998, 0.8067, 0.8739], ["Al", 0.5644, 0.3018, 0.8263], ["Ta", 0.5595, 0.4231, 0.6824], ["O", 0.5238, 0.5925, 0.8096], ["Al", 0.0797, 0.653, 0.8107], ["O", 0.7724, 0.2489, 0.5085], ["O", 0.7025, 0.9863, 0.7184], ["Ta", 0.3384, 0.2849, 0.7554], ["O", 0.4091, 0.4519, 0.9635], ["O", 0.0967, 0.4997, 0.8152], ["O", 0.1243, 0.1029, 0.4804], ["O", 0.2499, 0.1664, 0.8761], ["O", 0.5143, 0.5504, 0.7212], ["Al", 0.6796, 0.8716, 0.6782], ["O", 0.1397, 0.9891, 0.7208], ["O", 0.3019, 0.6836, 0.5001], ["O", 0.5907, 0.6522, 0.4782], ["O", 0.9786, 0.1775, 0.9392], ["O", 0.0637, 0.6544, 0.5508], ["Al", 0.8877, 0.4517, 0.9195], ["O", 0.7049, 0.843, 0.4948], ["O", 0.5975, 0.5609, 0.6531], ["O", 0.1025, 0.6996, 0.8608], ["O", 0.3534, 0.8609, 0.9941], ["O", 0.2725, 0.8889, 0.7779], ["O", 0.7187, 0.4783, 0.5147], ["O", 0.1447, 0.5344, 0.686], ["Al", 0.3224, 0.5509, 0.5276], ["Al", 0.258, 0.1666, 0.9291], ["Al", 0.5198, 0.6706, 0.6825], ["O", 0.46, 0.3377, 0.721], ["O", 0.8422, 0.2621, 0.7488], ["O", 0.7524, 0.9886, 0.6446], ["O", 0.92, 0.6481, 0.8076], ["Al", 0.9732, 0.4523, 0.8416], ["O", 0.1714, 0.8338, 0.9405], ["Al", 0.7444, 0.9461, 0.7688], ["O", 0.7372, 0.4905, 0.9325], ["Al", 0.2325, 0.0707, 0.5168], ["O", 0.9342, 0.0738, 0.5472], ["O", 0.9773, 0.7156, 0.9425], ["Al", 0.9354, 0.1374, 0.7592], ["O", 0.2088, 0.3015, 0.9431], ["O", 0.3317, 0.308, 0.5778], ["O", 0.5381, 0.7399, 0.6242], ["O", 0.4786, 0.2394, 0.8669], ["O", 0.2793, 0.4671, 0.8636], ["O", 0.7004, 0.2253, 0.8231], ["O", 0.9692, 0.0859, 0.6193], ["Al", 0.894, 0.7364, 0.667], ["O", 0.5358, 0.2488, 0.534], ["O", 0.1964, 0.7665, 0.7054], ["Ta", 0.388, 0.7359, 0.6045], ["O", 0.6123, 0.4193, 0.8634], ["O", 0.8531, 0.3735, 0.4496], ["O", 0.3115, 0.1988, 0.5048], ["Al", 0.5931, 0.567, 0.8534], ["O", 0.4017, 0.166, 0.9446], ["O", 0.1732, 0.0701, 0.9589], ["O", 0.5999, 0.2798, 0.9361], ["O", 0.0854, 0.2721, 0.574], ["Al", 0.4023, 0.2996, 0.5305], ["Al", 0.1123, 0.8846, 0.6849], ["Al", 0.913, 0.2002, 0.8912], ["O", 0.8333, 0.8742, 0.5715], ["O", 0.975, 0.8527, 0.6743], ["Al", 0.2648, 0.7601, 0.971], ["O", 0.1783, 0.5341, 0.9436], ["O", 0.4896, 0.3354, 0.6426], ["O", 0.2313, 0.6467, 0.7906], ["O", 0.1998, 0.7043, 0.624], ["O", 0.3773, 0.6613, 0.6647], ["Al", 0.0487, 0.1339, 0.5745], ["O", 0.6578, 0.9836, 0.8135], ["O", 0.2345, 0.3588, 0.6414], ["O", 0.0218, 0.9574, 0.8997]]}, "definitions": "The barrier for holes is the channel's valence edge less the insulator's, and that for electrons is the insulator's conduction edge less the channel's. By our own rule, the glass's valence edge passes over one filled level for every 20 anions, which in oxides usually puts it 0.2 to 0.7 eV under the highest, and with nitrogen can put it further. Its conduction edge passes over up to as many empty levels that are spread over fewer than ten atoms.", "run_times": ["r²SCAN and HSE06 on the channel's crystal in our DFT code (8 atoms): 28 s on 16 vCPUs (AMD EPYC).", "melt, quench and vibrations of the glass with PET-MAD, 6 runs (120 atoms): 1,662 to 2,682 s each on 4 vCPUs (AMD EPYC).", "r²SCAN relaxation of the glass in our DFT code, 6 runs (120 atoms): 97 to 299 s each on 16 vCPUs (AMD EPYC, Intel Xeon).", "levels of the glass in our DFT code, once with HSE06 and twice with dielectric-dependent PBE0, 6 runs (120 atoms): 149 to 371 s each on 16 vCPUs (AMD EPYC, Intel Xeon).", "melt and quench of the insulator on the channel with PET-MAD, 10 runs (266 atoms): 840 to 1,699 s each on 16 vCPUs (AMD EPYC, Intel Xeon).", "r²SCAN relaxation of the stack in our DFT code, 10 runs (266 atoms): 179 to 318 s each on 16 vCPUs (AMD EPYC, Intel Xeon)."]}